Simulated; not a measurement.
{"formula": "CsBaB3O6", "space_group": "P321", "property": "effective masses", "method": {"name": "r²SCAN without spin–orbit coupling or phonons, as the bare bands' conductivity masses, averaged over each edge's carriers at 300 K", "program": "The DFT code and BoltzTraP2 26.3.1", "known_error": "In our tests against HSE06 with spin–orbit coupling, r²SCAN's mean masses were 8% off for the electrons of 12 semiconductors and 13% off for the holes of nine, which were mostly too light."}, "notes": ["A carrier's mass is the harmonic mean over directions.", "The distance to the next band is the least at one k-point, among the states within 0.1 eV of the edge.", "The remaining notes are on the crystal's structure and ground state.", "The gap in r²SCAN is typically 20 to 30% too narrow, by our tests."], "values": {"electron_mass_mₑ": 0.57, "electron_masses_by_direction_mₑ": {"in the ab plane": 0.63, "along c": 0.49}, "electron_density_of_states_mass_mₑ": 0.57, "effective_density_of_conduction_states_at_300_K_per_cm3": 1.1e+19, "conduction_bottom_at": "Γ", "distance_to_the_next_conduction_band_eV": 0.69, "hole_mass_mₑ": 2.2, "hole_masses_by_direction_mₑ": {"in the ab plane": 1.7, "along c": 6.5}, "hole_density_of_states_mass_mₑ": 2.5, "effective_density_of_valence_states_at_300_K_per_cm3": 1e+20, "valence_top_at": "Γ", "distance_to_the_next_valence_band_eV": 0.03}, "structure": {"cell": {"a": 12.556, "c": 7.495}, "sites": [["Cs", "3e", 0.3034, 0, 0], ["Cs", "3e", 0.635, 0, 0], ["Ba", "3f", 0.2962, 0, 0.5], ["Ba", "3f", 0.6311, 0, 0.5], ["B", "6g", 0.0417, 0.9124, 0.7143], ["B", "6g", 0.2048, 0.5791, 0.7112], ["B", "6g", 0.2666, 0.5353, 0.2902], ["O", "6g", 0.0407, 0.1245, 0.2817], ["O", "6g", 0.0853, 0.5009, 0.7041], ["O", "6g", 0.0854, 0.8367, 0.7043], ["O", "6g", 0.208, 0.414, 0.2978], ["O", "6g", 0.2061, 0.6038, 0.2867], ["O", "6g", 0.2487, 0.7066, 0.7145]], "relaxed_in": "r²SCAN", "starting_structure": "a calculated one from the Materials Project"}, "ground_state": {"method": "r²SCAN", "program": "dft", "energy_above_hull_meV_per_atom": 3, "magnetic_order": "none"}, "run_times": {"this_property": ["r²SCAN single point with band energies, 5 runs (66 atoms, 9 k-points): from 27 s (bands at 14 k-points) to 6.7 min (bands at 320 k-points) on 16 vCPUs (AMD EPYC), summing to 17 min.", "BoltzTraP2, band interpolation and Boltzmann transport (66 atoms, 8 bands, 157 irreducible k-points): 2 s on 4 vCPUs (AMD EPYC).", "Together these used 4.6 vCPU-hours."]}}